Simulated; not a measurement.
{"formula": "Ni(NO3)2", "space_group": "Pa-3", "property": "effective masses", "method": {"name": "r²SCAN+U without spin–orbit coupling or phonons, as the bare bands' conductivity masses, averaged over each edge's carriers at 300 K", "program": "The DFT code and BoltzTraP2 26.3.1"}, "notes": ["The distance to the next band is the least at one k-point, among the states within 0.1 eV of the edge.", "A density-of-states mass is that of one band with both spins which would hold as many carriers.", "The moments are held in their order, which a real crystal may have lost at 300 K. Another order, even of nearly the same energy, can halve or double a heavy mass.", "These masses can depend strongly on the U, and with the same U two codes differed by a quarter in one of our tests. Real carriers in such a crystal may hop as small polarons, which are left out.", "Coordinates of k are in the reciprocal axes of the conventional cell.", "The remaining notes are on the crystal's structure and ground state.", "In our tests on oxides of divalent Mn or Ni, the gap in r²SCAN with a U was mostly too narrow, by up to 1.8 eV.", "r²SCAN+U can choose the wrong magnetic order, or give one to a crystal that really has none."], "caution": "Some of these results are doubtful; see the notes after them.", "values": {"electron_mass_mₑ": 23, "electron_density_of_states_mass_mₑ": 29, "effective_density_of_conduction_states_at_300_K_per_cm3": 3.9e+21, "conduction_bottom_at": "near k = (0.21, 0.21, 0.21)", "distance_to_the_next_conduction_band_of_its_spin_eV": 0.0, "distance_to_the_conduction_bottom_of_the_other_spin_eV": 0.01, "hole_mass_mₑ": 4.0, "hole_density_of_states_mass_mₑ": 4.7, "effective_density_of_valence_states_at_300_K_per_cm3": 2.5e+20, "valence_top_at": "Γ", "distance_to_the_next_valence_band_of_its_spin_eV": 0.0, "distance_to_the_valence_top_of_the_other_spin_eV": 0.69}, "structure": {"cell": {"a": 7.409}, "sites": [["Ni", "4a", 0, 0, 0], ["N", "8c", 0.322, 0.322, 0.322], ["O", "24d", 0.0572, 0.7046, 0.3179]], "relaxed_in": "r²SCAN+U (U = 2.4 eV on Ni)", "starting_structure": "a calculated one from the Open Quantum Materials Database"}, "ground_state": {"method": "r²SCAN+U", "program": "dft", "energy_above_hull_meV_per_atom": 0, "magnetic_order": "ferromagnetic", "kind_of_order_is_decided_in_this_method": false}, "notes_on_the_results": {"notes": ["Three bands of one spin meet at the valence top, to within 5 meV.", "The remaining notes are on the crystal's structure and ground state.", "The magnetic order is undecided, since the lowest states are too close to rank with confidence.", "The gap depends on the order: in r²SCAN+U and on the same k-points, another state, with opposed spins and no net moment, has a gap that is 0.08 eV wider."], "on_the_method": {"known_error": "We have no test on magnets or on bands as narrow as its electrons' and holes', whose masses depend strongly on the functional and the U, and whose real carriers often hop as small polarons."}}, "run_times": {"this_property": ["r²SCAN+U single point with band energies, 8 runs (36 atoms, 128 k-points, spin-polarised): from 15 s (bands at 1 k-point) to 79 s (bands at 160 k-points) on 16 vCPUs (AMD EPYC), summing to 6.8 min.", "BoltzTraP2, band interpolation and Boltzmann transport (36 atoms, 30 bands, 167 irreducible k-points): 7 s on 4 vCPUs (AMD EPYC).", "Together these used 1.8 vCPU-hours."]}}